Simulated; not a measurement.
{"formula": "BaNi5Sn2", "space_group": "Immm", "property": "electric field gradients and quadrupole couplings", "method": {"name": "r²SCAN", "program": "our DFT code", "known_error": "In our tests on 74 crystals, none a known magnet or with a U, 83 quadrupole couplings lay typically 10% from the measured ones, but small ones can be far off, and in four salts with nearly degenerate d orbitals Fe's Mössbauer splittings were mostly 1.6 to 3 times too large."}, "notes": ["The gradients are for atoms at rest. Vzz is the tensor's principal value of largest size. A coupling is the size of eQVzz/h, for the isotope's tabulated quadrupole moment Q (Stone, IAEA, INDC(NDS)-0833, 2021). A site's number counts its element's sites in the structure's order.", "Spin–orbit coupling is left out, which can move the gradients at and beside Sn. In our tests it moved some heavy elements' by next to nothing, and Bi's in Bi₂Se₃ by over half.", "The gradients are those of the magnetic state, whose order, uneven filling of the orbitals or slight distortion can give a site a gradient or an asymmetry that the structure's symmetry forbids. Where it makes a site's atoms differ, the largest is given. An NQR line leaves out the hyperfine field of that order, which would split it."], "caution": "Some of these results are doubtful; see the notes after them.", "structure": {"cell": {"a": 4.028, "b": 6.584, "c": 10.518}, "sites": [["Ba", "2a", 0, 0, 0], ["Ni", "2d", 0.5, 0, 0.5], ["Ni", "8l", 0, 0.1772, 0.3823], ["Sn", "4j", 0.5, 0, 0.2629]], "relaxed_in": "r²SCAN", "starting_structure": "a guess, made by putting other elements into a known structure and scaling its cell"}, "values": {"sites": {"Ba": {"Vzz_1e21_V_per_m2": -4.75, "asymmetry": 0.29, "Vzz_axis": "along a", "isotope": "137Ba", "quadrupole_coupling_size_MHz": 27.1, "highest_NQR_line_MHz": 13.8}, "Ni1": {"Vzz_1e21_V_per_m2": 1.74, "asymmetry": 0.7, "isotope": "61Ni", "quadrupole_coupling_size_MHz": 6.83, "highest_NQR_line_MHz": 3.68}, "Ni2": {"Vzz_1e21_V_per_m2": 0.74, "asymmetry": 0.5, "isotope": "61Ni", "quadrupole_coupling_size_MHz": 2.89, "highest_NQR_line_MHz": 1.51}, "Sn": {"Vzz_1e21_V_per_m2": -14.0, "asymmetry": 0.41}}}, "ground_state": {"method": "r²SCAN", "program": "our DFT code", "energy_above_hull_meV_per_atom": 260, "magnetic_order": "ferromagnetic", "kind_of_order_is_decided_in_this_method": false}, "notes_on_the_results": {"notes": ["The gradient at Ni1 and Ni2 is less sure than the known error says. In our repeats of gradients over 0.3 × 10²¹ V/m² that passed our other checks, our DFT code's and VASP's sizes differed by over a quarter at 17 of 48 sites of Ni and 12 of 44 of Ir, against 4% of all others.", "At Ni1, Ni2 and Sn, a coarser mesh of k-points may change the gradient by up to a quarter, or by 0.04 × 10²¹ V/m² where it is small.", "The remaining notes are on the crystal's structure and ground state.", "The crystal's relaxation moved far from the starting structure.", "The magnetic order is undecided, since the lowest states are too close to rank with confidence. DFT often gives a metal weak moments that the real one lacks, so this one's may not be real."]}, "run_times": {"this_property": ["Our DFT code, r²SCAN single point with electric field gradients, 2 runs (8 atoms, spin-polarised): 2.0 min (1,296 k-points) and 3.1 min (3,000 k-points) on 16 vCPUs (AMD EPYC)."]}}